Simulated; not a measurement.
{"formula": "MnSiS4", "space_group": "C2/m", "property": "altermagnetism and spin splitting", "method": {"name": "r²SCAN+rVV10", "program": "dft", "known_error": "Its classing of a given order agreed with a second analysis for all 137 antiferromagnets in our tests, so it is as sure as the calculated order and structure."}, "notes": ["These values belong to the calculated collinear order, which may well not be the real one, and another order would have others.", "The remaining notes are on the crystal's structure and ground state.", "Without a U, the gap in r²SCAN+rVV10 of a compound with moments on an open d shell can be several times too narrow.", "r²SCAN+rVV10 can choose the wrong magnetic order, or give one to a crystal that really has none."], "structure": {"cell": {"a": 12.881, "b": 3.308, "c": 5.762, "beta": 116.46}, "sites": [["Mn", "2a", 0, 0, 0], ["Si", "2d", 0, 0.5, 0.5], ["S", "4i", 0.1133, 0, 0.4501], ["S", "4i", 0.3867, 0, 0.0608]], "relaxed_in": "r²SCAN+rVV10", "starting_structure": "a calculated one from the Alexandria database"}, "values": {"is_altermagnet": false, "largest_spin_moment_within_a_sphere_μB": 2.94}, "ground_state": {"method": "r²SCAN+rVV10", "program": "dft", "energy_above_hull_meV_per_atom": 40, "magnetic_order": "antiferromagnetic"}, "notes_on_the_results": {"notes": ["In the calculated order, spins are parallel out to 3.31 Å, and opposed in all of the Mn–Mn pairs at 5.76 Å and in none at 6.62 Å. The real crystal's pattern can be another.", "It isn't an altermagnet, since a translation takes one spin's atoms to the other's, which makes the two spins' bands the same at every k-point. None of the orders that were searched is one."]}}